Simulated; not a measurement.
{"formula": "Ba4NiTc2O12", "space_group": "R-3m", "property": "magnetic ordering temperature, exchange couplings and magnons", "method": {"name": "r²SCAN+U (U = 2.4 eV on Ni) fit to collinear orders' energies, with a classical Monte Carlo", "program": "The DFT code and UppASD 6.0.2", "known_error": "On oxides and fluorides with a U it was mostly too low, and came within a quarter of the measured ordering temperature for 7 of 9 in our first test but only 1 of 11 in a second, where it gave 0.1 to 2 times the measured one, and it was far too high for a ferromagnetic iodide."}, "notes": ["These values belong to the calculated collinear order, which may well not be the real one, and another order would have others.", "The couplings are from the energies of collinear orders, with the relaxed crystal held. 6 runs were made, in cells of up to 38 atoms. The k-meshes have 16 points.", "The remaining notes are on the crystal's structure and ground state.", "In our tests on oxides of divalent Mn or Ni, the gap in r²SCAN with a U was mostly too narrow, by up to 1.8 eV.", "r²SCAN+U can choose the wrong magnetic order, or give one to a crystal that really has none."], "caution": "Some of these results are doubtful; see the notes after them.", "structure": {"cell": {"a": 5.685, "c": 27.618}, "sites": [["Ba", "6c", 0, 0, 0.1291], ["Ba", "6c", 0, 0, 0.2925], ["Ni", "3a", 0, 0, 0], ["Tc", "6c", 0, 0, 0.4196], ["O", "18h", 0.1562, 0.8438, 0.4545], ["O", "18h", 0.1585, 0.8415, 0.623]], "relaxed_in": "r²SCAN+U (U = 2.4 eV on Ni)", "starting_structure": "a guess, made by putting other elements into another crystal's structure, and relaxing or resizing it with learned potentials"}, "values": {"curie_temperature_K": null}, "ground_state": {"method": "r²SCAN+U", "program": "dft", "energy_above_hull_meV_per_atom": 0, "magnetic_order": "ferromagnetic", "kind_of_order_is_decided_in_this_method": false}, "notes_on_the_results": {"notes": ["The fit is too poor for any of the figures below to be given as a value. Such a misfit comes from couplings of more than two spins, from orbitals that are filled differently in different orders, or from longer couplings than could be fitted.", "They are fitted to E = −Σ J e·e over pairs of unit vectors, so a positive J favours parallel spins. There are 2 couplings, out to 9.8 Å, which take in those of longer bonds. Of the couplings, 1 is too small to tell from none, and taken as none. The fit misses the energies by 0.02 meV per spin, where those energies span 0.07 meV per spin. The spins are Ni 2.0 μB, by the orders' net moments.", "No coupling reaches 0.01 meV, so its spins are as good as free, and there are no values.", "The remaining notes are on the crystal's structure and ground state.", "The magnetic order is undecided, since the lowest states are too close to rank with confidence."]}, "run_times": {"this_property": ["r²SCAN+U single point, 4 runs (38 atoms, 16 k-points, spin-polarised): 11 to 34 s each on 16 vCPUs, summing to 79 s.", "r²SCAN+U single point, 2 runs (38 atoms, 16 k-points, spin-polarised): 26 to 44 s each on 4 vCPUs (Intel Xeon).", "Together these used 26 vCPU-minutes."]}}